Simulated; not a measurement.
{"formula": "NdCoGe3", "space_group": "I4mm", "property": "surface energy and work function", "of": {"face": "(1 0 1)", "terminations": ["half a plane of Nd, with Ge at 0.95 Å beneath it as cut", "half a plane of Nd, with Ge at 1.02 Å beneath it as cut"]}, "method": {"name": "r²SCAN on a slab", "program": "our DFT code", "known_error": "In our r²SCAN tests, work functions were 0.2 eV too low on average and up to 0.7 (37 faces of 16 crystals), and five elements' mean surface energies within 21% of measurement; compounds' are untested."}, "notes": ["The slab has no spin, so any moment that Co would take up at the face is left out.", "The surface stress is rough: in our test on one face of a metal, it went from 0.8 to 1.9 N/m with the mesh and the thickness.", "The cut leaves half of one plane on each side, and a face that ends in a whole plane can have very different values.", "The cut breaks 26.1 Nd–Ge (3.10 to 3.33 Å), 10.9 Nd–Co (3.27 to 3.45 Å), 4.3 Co–Ge (2.33 Å) and 4.3 Ge–Ge (2.76 Å) bonds per nm², for the two new faces together.", "The slab's two sides differ, so its energy and stress are their means, and any pair of numbers is in the order of the terminations.", "The slab is bare and stoichiometric. A learned potential (PET-OMat) chose its cut and starting positions, from which r²SCAN relaxed it, with its middle held. A reconstruction may have been missed, and no other thickness was tried.", "The remaining notes are on the crystal's structure and ground state.", "Nd is calculated as trivalent, with its 4f electrons held in the core, so their moment and levels are left out. Its PAW file is pslibrary's, regenerated with an added f projector that was set by agreement with VASP."], "caution": "The crystal's structure or ground state is in some doubt; see the notes after the results.", "values": {"mean_surface_energy_J_per_m2": 1.18, "work_function_eV": [3.22, 3.04], "mean_tensile_surface_stress_averaged_over_directions_N_per_m": 1.8, "outer_atoms_move_out_from_slab_middle_A": [{"Nd": -0.3}, {"Nd": -0.48}]}, "structure": {"cell": {"a": 4.297, "c": 9.807}, "sites": [["Nd", "2a", 0, 0, 0], ["Co", "2a", 0, 0, 0.3333], ["Ge", "2a", 0, 0, 0.5647], ["Ge", "4b", 0, 0.5, 0.2409]], "relaxed_in": "r²SCAN", "starting_structure": "a calculated one from the Materials Project", "slab": {"atoms": 40, "thickness_A": 15.7, "surface_cell": {"a": 5.77, "b": 8.38, "gamma": 107.8}}}, "ground_state": {"method": "r²SCAN", "program": "our DFT code", "energy_above_hull_meV_per_atom": 0, "magnetic_order_without_4f_moments": "none"}, "notes_on_the_results": {"notes": ["Another cut of this face gives 1.19 J/m², as the mean of its two sides.", "The remaining notes are on the crystal's structure and ground state.", "Learned potentials relaxed some other structures of this formula and put them higher, and DFT didn't calculate them, so one may still be lower."]}, "run_times": {"this_property": ["The learned potential PET-OMat, first guess at the structure, which DFT may not use (5 atoms): 9 s on 4 vCPUs (AMD EPYC).", "The learned potential PET-OMat, screening and relaxations of candidate slabs, 3 runs (at most 112 atoms): from 27 s (1 face) to 2.4 min (12 faces) on 16 vCPUs, summing to 3.5 min.", "Our DFT code, r²SCAN relaxation in a fixed cell, 5 runs (cell with vacuum): from 18 s (15 atoms, 81 k-points, 5 steps) to 2.5 min (40 atoms, 35 k-points, 6 steps) on 16 vCPUs (AMD EPYC), summing to 4.8 min.", "Our DFT code, r²SCAN single point, 5 runs: from 34 s (5 atoms, 2,418 k-points) to 3.0 min (40 atoms, 70 k-points, cell with vacuum) on 16 vCPUs (AMD EPYC), summing to 6.2 min.", "Our DFT code, r²SCAN single point, 4 runs: from 52 s (15 atoms, 169 k-points, cell with vacuum) to 71 s (5 atoms, 2,873 k-points) on 4 vCPUs (AMD EPYC), summing to 3.9 min.", "Together these used 4.1 vCPU-hours.", "These runs were for 5 cuts of its faces together."]}}